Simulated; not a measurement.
{"formula": "Mg2AuZn", "space_group": "P4/mmm", "property": "electric field gradients and quadrupole couplings", "method": {"name": "r²SCAN", "program": "dft", "known_error": "These runs use's own PAW data, which differ from the ground state's."}, "notes": ["The gradients are for atoms at rest. Vzz is the tensor's principal value of largest size. A coupling is the size of eQVzz/h, for the isotope's tabulated quadrupole moment Q (Stone, IAEA, INDC(NDS)-0833, 2021).", "Spin–orbit coupling is left out, which can move the gradients at and beside Au. In our tests it moved some heavy elements' by next to nothing, and Bi's in Bi₂Se₃ by over half."], "caution": "Some of these results are doubtful; see the notes after them.", "structure": {"cell": {"a": 3.315, "c": 6.343}, "sites": [["Mg", "2g", 0, 0, 0.2458], ["Au", "1c", 0.5, 0.5, 0], ["Zn", "1d", 0.5, 0.5, 0.5]], "relaxed_in": "r²SCAN", "starting_structure": "a calculated one from the Alexandria database"}, "values": {"sites": {"Mg": {"Vzz_1e21_V_per_m2": -0.08, "asymmetry": 0.1, "isotope": "25Mg", "quadrupole_coupling_size_MHz": 0.409, "highest_NQR_line_MHz": 0.122}, "Au": {"Vzz_1e21_V_per_m2": -3.31, "asymmetry": 0.08, "Vzz_axis": "along c", "isotope": "197Au", "quadrupole_coupling_size_MHz": 43.7, "highest_NQR_line_MHz": 21.9}, "Zn": {"Vzz_1e21_V_per_m2": -0.15, "asymmetry": 0.14, "isotope": "67Zn", "quadrupole_coupling_size_MHz": 0.449, "highest_NQR_line_MHz": 0.134}}}, "ground_state": {"method": "r²SCAN", "program": "dft", "energy_above_hull_meV_per_atom": 57, "magnetic_order": "none"}, "notes_on_the_results": {"notes": ["At Au, a coarser mesh of k-points changes the gradient by 7%.", "By Löwdin's projections in the DFT code, Au's d orbitals hold 9.83 electrons, and dxy + dx²−y² − (dxz + dyz)/2 − dz² is 0.00, with z along the axis of Vzz. These counts move charge from anions to cations, so they compare only between sites with like neighbours, and to about 0.03 electron. A positive imbalance makes Vzz more positive, but uneven p orbitals, which aren't counted, often outweigh it.", "The gradient at Au is less sure than the known error says. Those of linear gold(I) were 11 to 38% too small, and those of square-planar gold(III) up to 1.9 mm/s off, most of all where the measured one is near zero.", "At Mg and Zn, a coarser mesh of k-points may change the gradient by up to a quarter, or by 0.04 × 10²¹ V/m² where it is small.", "The remaining notes are on the crystal's structure and ground state.", "The crystal's relaxation began in space group Pmmm with 4 atoms in the primitive cell, and ended within 0.03 Å of the higher symmetry of space group P4/mmm.", "Another structure of this formula, one built by analogy with a form of Mg₂CuZn, in space group Cmcm, lies 51 meV per atom below the crystal."]}, "run_times": {"this_property": ["r²SCAN single point with electric field gradients (4 atoms, 13,824 k-points): 2.5 min on 4 vCPUs (Intel Xeon).", "r²SCAN single point with electric field gradients on a coarser k-mesh as a check (4 atoms, 5,508 k-points): 37 s on 4 vCPUs (Intel Xeon).", "r²SCAN single point (4 atoms, 3,060 k-points): 64 s on 4 vCPUs (Intel Xeon).", "Together these used 17 vCPU-minutes."]}}